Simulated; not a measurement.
{"formula": "InPuSn2Cl8", "space_group": "P-1", "property": "magnetic ground state among collinear orders", "method": {"name": "r²SCAN+rVV10", "program": "dft", "known_error": "On compounds of Ce, Yb and the actinides in our tests, it told rightly whether a magnet has a net moment or is an antiferromagnet in 29 of 41, and gave moments to 30 of 43 that have no magnetic order."}, "notes": ["The moments are spins alone, and a site's is that within a sphere whose radius is about 0.4 of its atom's shortest bond.", "The values with spin–orbit coupling rest on a further run, with no atom moved and the spins started along c. All the others leave it out. A small change in an actinide's spin doesn't show that the coupling matters little.", "A partly filled 5f shell has several states in r²SCAN, and a calculation can end in one that is up to 0.1 eV per atom above the lowest, with another gap and another ranking of the magnetic orders.", "The moments on plutonium are the spins alone, without the orbital moment, which opposes the spin and is usually as large or larger. The real moments on plutonium, and their order, may be quite different, or they may vanish. With five 5f electrons plutonium's real moment is about 1 μB at most, and with six it is zero, so a larger spin here doesn't mean a larger real moment.", "r²SCAN puts the filled 5f levels of plutonium too high and the empty ones too low, so the real gap may be much wider than r²SCAN's, as it was by 1.5 to 2 eV in our tests of three dioxides.", "With spin–orbit coupling a gap in r²SCAN+rVV10 is usually too narrow, so it needn't be nearer the real one than the gap without."], "caution": "Some of these results are doubtful; see the notes after them.", "structure": {"cell": {"a": 5.947, "b": 6.632, "c": 9.246, "alpha": 84.4, "beta": 86.32, "gamma": 90.47}, "sites": [["In", "1a", 0, 0, 0], ["Pu", "1b", 0, 0, 0.5], ["Sn", "2i", 0.5354, 0.5125, 0.2405], ["Cl", "2i", 0.2254, 0.8307, 0.2775], ["Cl", "2i", 0.2672, 0.87, 0.7186], ["Cl", "2i", 0.261, 0.3458, 0.4635], ["Cl", "2i", 0.2541, 0.3809, 0.0771]], "relaxed_in": "r²SCAN+rVV10", "starting_structure": "a calculated one from the Alexandria database"}, "values": {"magnetic_order": "ferromagnetic", "kind_of_order_is_decided_in_this_method": false, "net_moment_μB_per_formula_unit": 5.0, "magnetisation_T": 0.16, "site_moments_μB": {"Pu": 4.72}, "with_spin_orbit": {"sizes_of_spin_moments_μB": {"Pu": 4.55}, "net_spin_moment_μB_per_formula_unit": 4.85}, "without_it_on_the_same_k_points": {"sizes_of_spin_moments_μB": {"Pu": 4.72}, "net_spin_moment_μB_per_formula_unit": 5.0}, "list_of_orders": [{"order": "spins opposed in none of the Pu–Pu pairs at 5.95 Å, all at 6.63 Å and none at 9.25 Å", "energy_meV_per_magnetic_atom": -0.2}, {"order": "spins opposed in none of the Pu–Pu pairs at 5.95 Å, none at 6.63 Å and all at 9.25 Å", "energy_meV_per_magnetic_atom": -0.1}, {"order": "parallel spins", "energy_meV_per_magnetic_atom": 0}, {"order": "spins opposed in none of the Pu–Pu pairs at 5.95 Å, all at 6.63 Å and all at 9.25 Å", "energy_meV_per_magnetic_atom": 0.1}, {"order": "spins opposed in all of the Pu–Pu pairs at 5.95 Å, all at 6.63 Å and none at 9.25 Å", "energy_meV_per_magnetic_atom": 0.1}]}, "ground_state": {"method": "r²SCAN+rVV10", "program": "dft", "energy_above_hull_meV_per_atom": 79}, "notes_on_the_results": {"notes": ["By their coarse meshes of k-points, the list's energies can be several meV off.", "The lowest orders that were compared lie within 1 meV per magnetic atom of each other, so in this method the crystal would order only below about 10 K, if at all, unless other pairs of spins couple more strongly.", "The magnetic order is undecided, since the lowest states are too close to rank with confidence. One of them has opposed spins and no net moment, and the values are for another.", "This is the lowest state found from 12 collinear starts. The list's distances and energies, per Pu, are from rougher runs with fewer k-points, on the structure relaxed from parallel spins. With the full k-points, and relaxed only where that promised a gain, the best other state lies 0.4 meV per Pu higher. The list leaves out further states, from +0.2 up."]}}